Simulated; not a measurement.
{"formula": "MgSiAs2", "space_group": "I-42d", "property": "lattice thermal conductivity", "of": {"temperature_K": 600}, "method": {"name": "the phonons' Boltzmann equation with three-phonon, four-phonon and isotope scattering, and wave-like tunnelling between branches, on forces from r²SCAN", "program": "The DFT code, phono3py 4.13 and FourPhonon 1.3, with our own scripts for the force constants", "known_error": "In our test of r²SCAN near 300 K on 44 crystals that are bonded in three dimensions, it lay typically 13% above single crystals' measured values and 50% above polycrystals', and one in ten was off by a factor of 2."}, "notes": ["The crystal is taken as perfectly ordered, and any mixing of its elements on one kind of site, as in a solid solution, would usually lower the conductivity, and greatly if their masses differ widely.", "The conductivity is a mean over directions, for the perfect lattice as it is at 0 K, whether or not that survives to this temperature.", "The force constants were fitted to the forces in 140 randomly displaced supercells, with Born charges found by perturbation theory with r²SCAN.", "The strongest bonds set the cubic forces' share, which says little of a loosely held atom.", "The carriers' medians are weighted by the heat that each mode carries, and that of the free path needn't be the product of the other two. These medians follow whichever modes still carry the heat, so more scattering can raise them.", "Branches are counted from the lowest at each wavevector.", "The phonons' mesh has 1,210 wavevectors, and a listed mode's share of the heat is that of all its equivalent wavevectors together. The modes nearest Γ also stand for the longer waves that the mesh misses, so their shares, and those of the lowest frequencies, depend on the mesh. The four-phonon rates are sampled at random, so the lifetime and share of a mode that is scattered mostly that way can be far off.", "Tunnelling between branches is in the conductivity, and is left out of the shares of the heat and of the medians. Tunnelling isn't calculated again for any figure in grains, with one isotope or without four-phonon scattering.", "The grains' walls are taken to scatter every phonon.", "Wavevectors q are in the reciprocal axes of the conventional cell.", "The remaining notes are on the crystal's structure and ground state.", "The gap in r²SCAN is typically 20 to 30% too narrow, by our tests."], "values": {"conductivity_W_per_m_K": 9.2, "conductivity_by_axis_W_per_m_K": {"a": 9.2, "b": 9.2, "c": 9.4}, "isotopically_pure_conductivity_W_per_m_K": 9.3, "conductivity_in_100_nm_grains_W_per_m_K": 4.9, "lattice_thermal_diffusivity_mm2_per_s": 5.4, "isochoric_heat_capacity_MJ_per_m3_K": 1.72, "heat_carriers": {"median_free_path_nm": 100, "median_speed_km_per_s": 2.8, "median_lifetime_ps": 32, "percent_of_heat_capacity_that_carries_half_the_heat": 0.92}, "frequency_below_which_heat_is_carried_cm-1": {"50%": 52, "90%": 122}, "percent_of_heat_by_frequency_cm-1": {"0 to 20": 7, "20 to 40": 27, "40 to 60": 26, "60 to 80": 14, "80 to 100": 6, "100 to 120": 9, "120 to 140": 5, "140 to 160": 3, "over 160": 3}, "percent_of_heat_by_branch": {"1": 26, "2": 27, "3": 22, "4": 2, "5": 4, "6": 4, "7 to 24": 14}, "modes_that_carry_the_most_heat": [{"branch": 3, "at": "q = (1/11, 0, 0)", "equivalent_wavevectors": 4, "frequency_cm-1": 28, "speed_km_per_s": 5.4, "lifetime_ps": 110, "percent_of_heat": 4.1}, {"branch": 3, "at": "q = (1/11, 0, 1/5)", "equivalent_wavevectors": 8, "frequency_cm-1": 45, "speed_km_per_s": 5.4, "lifetime_ps": 50, "percent_of_heat": 3.9}, {"branch": 2, "at": "q = (1/11, 0, 0)", "equivalent_wavevectors": 4, "frequency_cm-1": 18, "speed_km_per_s": 3.5, "lifetime_ps": 210, "percent_of_heat": 3.4}, {"branch": 3, "at": "q = (1/11, 1/11, 1/5)", "equivalent_wavevectors": 8, "frequency_cm-1": 56, "speed_km_per_s": 5.5, "lifetime_ps": 40, "percent_of_heat": 2.8}, {"branch": 2, "at": "q = (1/11, 0, 1/5)", "equivalent_wavevectors": 8, "frequency_cm-1": 28, "speed_km_per_s": 3.4, "lifetime_ps": 67, "percent_of_heat": 2.1}, {"branch": 1, "at": "q = (1/11, 0, 0)", "equivalent_wavevectors": 4, "frequency_cm-1": 15, "speed_km_per_s": 2.9, "lifetime_ps": 160, "percent_of_heat": 1.9}, {"branch": 1, "at": "q = (2/11, 1/11, 1/5)", "equivalent_wavevectors": 16, "frequency_cm-1": 34, "speed_km_per_s": 3.2, "lifetime_ps": 47, "percent_of_heat": 1.8}, {"branch": 3, "at": "q = (1/11, 1/11, 0)", "equivalent_wavevectors": 4, "frequency_cm-1": 39, "speed_km_per_s": 5.3, "lifetime_ps": 53, "percent_of_heat": 1.8}], "heat_capacity_weighted_anharmonic_linewidth_percent_of_frequency": 1.4, "cubic_forces_at_classical_thermal_displacements_percent_of_harmonic": 24, "four_phonon_percent_of_heat_carrying_phonons_scattering": 19, "tunnelling_percent_of_conductivity": 2}, "structure": {"cell": {"a": 5.917, "c": 10.686}, "sites": [["Mg", "4a", 0, 0, 0], ["Si", "4b", 0, 0, 0.5], ["As", "8d", 0.2865, 0.25, 0.125]], "relaxed_in": "r²SCAN", "starting_structure": "a calculated one from the Materials Project"}, "ground_state": {"method": "r²SCAN", "program": "dft", "energy_above_hull_meV_per_atom": 0, "magnetic_order": "none"}, "notes_on_the_results": {"notes": ["The conductivity would be 25% higher without four-phonon scattering, and unchanged in the relaxation-time approximation.", "Our own correction for the longest sound waves, which phono3py's mesh samples poorly, gives 12% of the conductivity.", "A separate calculation of its harmonic spectrum, by frozen waves, found no imaginary mode at its own wavevectors."]}, "run_times": {"this_property": ["Drawing of randomly displaced supercells: 1 s on 4 vCPUs (AMD EPYC).", "r²SCAN single point, 76 runs: from 6 s (32 atoms, 12 k-points) to 36 s (40 atoms, 16 k-points) on 16 vCPUs, summing to 22 min.", "r²SCAN single point, 68 runs: from 10 s (24 atoms, 9 k-points) to 66 s (40 atoms, 6 k-points) on 4 vCPUs, summing to 30 min.", "r²SCAN DFPT permittivity and Born charges with their ground state (8 atoms, 75 k-points, 144-point k-mesh for the field's response in a reduced basis): 3.2 min on 4 vCPUs (AMD EPYC).", "phono3py and FourPhonon, phonon Boltzmann transport with three-phonon scattering and randomly sampled four-phonon processes, after a fit of force constants to given forces (8 atoms, 1,210 three-phonon q-points): 2.6 min on 16 vCPUs (AMD EPYC).", "Together these used 8.7 vCPU-hours."]}}